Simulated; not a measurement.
{"formula": "Te", "space_group": "R-3", "property": "point defect", "of": {"defect": "As on Te's site"}, "method": {"name": "HSE06 supercell at one k-point, with the atoms held where r²SCAN+rVV10 left them after a search in PBEsol, and corrected for its size", "program": "VASP 6.6.1, with our DFT code for the band gap and the permittivities, and pydefect 0.10.1 for the correction"}, "notes": ["Charges from +1 to −1 were calculated, in a supercell of 48 atoms whose images lie 12.2 Å apart. There, at one mean-value k-point, away from Γ, VASP relaxed ten defect structures with PBEsol, and then, with r²SCAN+rVV10, the best at each charge that the defect held. A relaxation stops, often at its first step in the second functional, once it is predicted to gain under 4 meV more in the first or 8 meV in the second, and that gain is counted. One that runs out of steps may have up to 50 meV left. The size correction (after Kumagai and Oba) uses a static permittivity of 20 to 68 by axis.", "Only the nearest neighbours are listed, so longer bonds may be left out.", "A shallow level's depth isn't the hybrid's own, since the model takes its mass and permittivity from the study in r²SCAN.", "The remaining notes are on the crystal's structure and ground state.", "Without spin–orbit coupling, a narrow gap in r²SCAN+rVV10 of a compound of Sb, Te, Hg or Tl can be too wide as well as too narrow."], "values": {"host_band_gap_eV": 0.89, "stable_charges": [0, -1], "transition_levels": [{"charges": "0/-1", "above_valence_band_eV": 0.0, "below_conduction_band_eV": 0.89, "kind": "shallow acceptor"}]}, "structure": {"cell": {"a": 12.228, "c": 4.813}, "sites": [["Te", "18f", 0.0377, 0.2191, 0.1476]], "relaxed_in": "r²SCAN+rVV10", "starting_structure": "a calculated one from the Alexandria database"}, "ground_state": {"method": "r²SCAN+rVV10", "program": "our DFT code", "energy_above_hull_meV_per_atom": 27, "magnetic_order": "none"}, "notes_on_the_results": {"notes": ["VASP then ran HSE06 on two of the defect's structures and on the perfect cell, with the atoms held. Those are the states that were stable in r²SCAN or might become so, and the hybrid hasn't tested any other charge. The valence-band top is the perfect cell's highest level, moved by r²SCAN's step from its k-point to the true top, and the gap of 0.9 eV is HSE06's by our DFT code. These values leave out spin–orbit coupling, which narrows the ground state's gap by 0.02 eV.", "As the Fermi level rises through the gap, the defect's charge goes from 0 to −1. (0/−1) is shallow: no deeper state of its hole was found, and a hydrogen-like model with a calculated band mass of 0.22 free-electron masses binds it by under 0.01 eV. No positive state was found to be stable in the gap (though the crossing (+1/−1) lies only 0.07 eV inside the valence band).", "Counting from the valence-band top, the study from r²SCAN+rVV10's energies, in the same gap, has (+1/−1) at 0.01 eV.", "At a charge of −1, it has 5 Te at 2.65 to 3.39 Å, where Te had 5 Te at 2.86 to 3.48 Å.", "The remaining notes are on the crystal's structure and ground state.", "The crystal lies 27 meV per atom above another structure of this formula, a measured one (COD 9008580) in space group P3_221, whose strongest bonds, judged by their lengths, form chains."], "on_the_method": {"known_error": "Only two deep acceptors' levels were checked, which were 0.06 and 0.13 eV deeper than measured."}}, "run_times": {"this_property": ["Our DFT code, r²SCAN single point, 2 runs (6 atoms): 6 s (54 k-points) and 9 s (200 k-points) on 4 vCPUs (AMD EPYC).", "Our DFT code, r²SCAN single point with band energies, 6 runs (6 atoms, 112 k-points): from 7 s (bands at 23 k-points) to 18 s (bands at 135 k-points) on 4 vCPUs (AMD EPYC), summing to 63 s.", "Our DFT code, HSE06 single point with band energies (6 atoms, 112 k-points, bands at 12 k-points): 2.9 min on 16 vCPUs (AMD EPYC).", "Our DFT code, r²SCAN single point with band energies (6 atoms, 112 k-points, bands at 4 k-points): 7 s on 4 vCPUs (AMD EPYC).", "Our DFT code, r²SCAN DFPT Γ-point phonons, permittivity and Born charges with their ground state (6 atoms, 200 k-points, 2,048-point k-mesh for the density and further k-points of its own for the field's response): 2.1 min on 16 vCPUs (AMD EPYC).", "pydefect, finite-size charge corrections, 11 runs: 2 s each on 4 vCPUs (Intel Xeon), summing to 22 s.", "Its runs, timed or not, include those on the perfect crystal, and the semilocal search for the defect's structures."]}}